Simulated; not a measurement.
{"formula": "Na2Mn2TiTe6", "space_group": "C2/m", "property": "band gap", "method": {"name": "HSE06, without phonons or spin–orbit coupling", "program": "dft", "known_error": "In our tests HSE06 left no gap in two magnets that are measured to have one of about 1 eV or more."}, "notes": ["The calculation keeps the crystal's symmetry, so it could miss a gap that needs orbitals or charges to order, or atoms to pair.", "The remaining notes are on the crystal's structure and ground state.", "r²SCAN+rVV10 can give a metal moments that are too large, or that the real one lacks, and can choose the wrong order."], "caution": "The crystal's structure or ground state is in some doubt; see the notes after the results.", "structure": {"cell": {"a": 6.933, "b": 11.842, "c": 7.931, "beta": 107.54}, "sites": [["Na", "4g", 0, 0.1671, 0], ["Mn", "4h", 0, 0.3305, 0.5], ["Ti", "2c", 0, 0, 0.5], ["Te", "4i", 0.2629, 0, 0.2922], ["Te", "8j", 0.2368, 0.1638, 0.7126]], "relaxed_in": "r²SCAN+rVV10", "starting_structure": "a calculated one from the Alexandria database"}, "values": {"band_gap_eV": 0.0}, "ground_state": {"method": "r²SCAN+rVV10", "program": "dft", "energy_above_hull_meV_per_atom": 44, "band_gap_eV": 0.0, "band_gap_with_spin_orbit_eV": 0.0, "magnetic_order": "ferromagnetic", "kind_of_order_is_decided_in_this_method": false}, "notes_on_the_results": {"notes": ["It isn't counted as a half-metal in HSE06: the minority spin has a gap of 0.81 eV, but the Fermi level lies at or beyond its lower edge.", "The remaining notes are on the crystal's structure and ground state.", "The magnetic order is undecided, since the lowest states are too close to rank with confidence."]}, "run_times": {"this_property": ["HSE06 single point with band energies (11 atoms, 48 k-points, bands at 13 k-points, spin-polarised): 81 s on 16 vCPUs (Intel Xeon).", "HSE06 single point with band energies (11 atoms, 48 k-points, bands at 13 k-points, spin-polarised): 65 s on 32 vCPUs (Intel Xeon).", "PBEsol+U single point, 2 runs (11 atoms, 12 k-points, spin-polarised): 8 to 12 s each on 4 vCPUs.", "PBEsol+U search for the lowest filling of the orbitals (11 atoms, 12 k-points, spin-polarised, light settings): 5.9 min on 4 vCPUs (Intel Xeon).", "Together these used 81 vCPU-minutes."]}}